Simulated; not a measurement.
{"about": "The threshold displacement energy is the least kinetic energy that one atom of a crystal has to be given for a defect to be left behind. It decides which ions and electrons damage the crystal in plasma etching, ion implantation and electron microscopy, and it depends strongly on the direction of the kick.", "case": "Mo, bonded to 6 S, in MoS2 (2H structure), kicked in one direction (random direction 2, along [−1 0.52 0.48 0.11], 36° from pointing at a bonded neighbour)", "series": ["Displacing Mo, bonded to 6 S, in MoS2 (2H structure), as the kick's direction (indexed in hexagonal axes) changes", "Displacing an atom A, bonded to 6 X, in crystals AX2 of the 2H structure, with the kick's direction fixed (random direction 2, along [−1 0.52 0.48 0.11], 36° from pointing at a bonded neighbour), as the crystal changes"], "method": "Born–Oppenheimer molecular dynamics in r²SCAN, in VASP (plane waves to 300 eV, the PAW files Mo_pv, S, the Γ point alone, no spin, and Gaussian smearing of 0.1 eV), in a cell of 150 atoms at the lattice constants of r²SCAN+rVV10. One atom of the relaxed crystal is given the kick, and our own velocity Verlet integrator moves the atoms on VASP's forces. Friction on the half of the atoms that lie farthest from the kick stands in for the rest of the crystal. A trajectory ends once every atom is back on a site of its own element, though not necessarily its first one, or once the damage has stopped changing. What is left is then relaxed, and counts as damage if an atom is still out of place and the cell lies over 0.5 eV above the perfect one. The kick is raised in strides of 20%, or more while no atom gets far, and the first stride that leaves damage is halved. Where an atom first went over 1.8 bonds and came back, at under two thirds of the threshold, the kicks 9.5% on either side are tried too. This is the bulk crystal, in which the next layer stops an atom that would leave a monolayer.", "limits": "The nuclei are classical and start at rest, with no thermal or zero-point motion, which would blur the threshold. The electrons stay in their lowest state without spin, so excited states and doping play no part. The cell as a whole is neutral, though a vacancy and an interstitial in it can take opposite charges. Damage counts as lasting if it's still there at the end, however small the barrier to its healing, so much of it may not survive at room temperature. A stronger kick doesn't always leave more damage, and a narrow window of damage can be missed between the kicks that were tried, or below them.", "tests_of_the_method": "The cell's size, the friction and the rules for ending a trajectory were tested without DFT, on 180 thresholds in eight classical models of Si, diamond, SiC, GaN, CdTe, quartz and MgO, against longer runs in cells of about 4,000 atoms with no friction, and with the damage relaxed in both. Of the thresholds for any damage, 60% were the same and 86% within 20%, but 8% differed by over a factor of 1.5, and those for a vacancy and an interstitial did about as well. In the same models a search in steps of 9.5% found a lower window of damage in a tenth of the cases, a median 30% lower. The PAW files' errors at short range are from two free atoms' energy in r²SCAN, in VASP at 400 eV, less that with all electrons, in PySCF. Of 24 relaxed vacancy–interstitial pairs that were drawn at random (in Al2O3, AlN, GaAs, Ge, MgO, Si3N4, SiC, SiGe, SiO2), and run for 0.5 ps at about 250 K, 24 lasted. ", "lab_check": "In crystals of this sort these thresholds haven't been checked against measurements. In oxides, the same method's least thresholds for O came out 60% and 72% under two measured ones.", "crystal_in_r²SCAN": {"name": "MoS2 (2H structure)", "axes_in_which_directions_are_indexed_Å": {"a": [3.173, 0.0, 0.0], "b": [-1.587, 2.748, 0.0], "c": [0.0, 0.0, 12.435]}, "volume_per_atom_Å³": 18.07, "masses_Da": {"Mo": 95.95, "S": 32.06}, "shortest_distance_between_the_supercell's_images_Å": 15.0, "the_struck_atom's_bonds_Å": {"S": [2.4, 2.4, 2.4, 2.4, 2.4, 2.4]}, "note": "The cell, and so its axes and volume, are r²SCAN+rVV10's.", "the_struck_atom's_Bader_charge": 1.22, "mean_Bader_charges": {"Mo": 1.22, "S": -0.61}}, "direction": {"name": "random direction 2, along [−1 0.52 0.48 0.11], 36° from pointing at a bonded neighbour", "unit_vector": [-0.961, 0.019, 0.275], "atoms_near_its_line": [{"element": "S", "ahead_Å": 0.46, "aside_Å": 2.36}, {"element": "S", "ahead_Å": 1.08, "aside_Å": 2.15}, {"element": "S", "ahead_Å": 1.94, "aside_Å": 1.42}, {"element": "Mo", "ahead_Å": 3.05, "aside_Å": 0.88}, {"element": "S", "ahead_Å": 3.51, "aside_Å": 1.87}, {"element": "S", "ahead_Å": 4.99, "aside_Å": 1.03}]}, "threshold_displacement_energy_in_r²SCAN": {"for_any_lasting_damage": {"eV": 31.1, "between_eV": [29.7, 32.6]}, "for_a_vacancy_and_an_interstitial": {"eV": 31.1, "between_eV": [29.7, 32.6]}, "about": "Each is the middle of the two kicks that it lies between. The second needs an empty site: one that is left over when as many sites as possible are each given an atom of their own, within 0.8 of their shortest bond, or 0.65 for an atom of another element that has a nearer site. The second is usually sought up to three times the first, or 153 eV. The first also counts switched bonds and swapped atoms, if they cost over 0.5 eV. Either counts damage among any of the crystal's elements, and not only the struck one."}, "kicks_tried_in_r²SCAN": [{"kick_eV": 6.91, "outcome": "no damage: the crystal healed", "farthest_move_of_the_struck_atom_Å": 0.83, "most_kinetic_energy_of_another_atom_eV": 1.3, "fs": 46, "steps": 13, "drift_in_energy_as_percent_of_the_kick": 0.1}, {"kick_eV": 11.9, "outcome": "no damage: the crystal healed", "farthest_move_of_the_struck_atom_Å": 1.22, "most_kinetic_energy_of_another_atom_eV": 2.5, "fs": 175, "steps": 45, "drift_in_energy_as_percent_of_the_kick": -0.1}, {"kick_eV": 17.2, "outcome": "no damage: the crystal healed", "farthest_move_of_the_struck_atom_Å": 1.75, "most_kinetic_energy_of_another_atom_eV": 3.6, "fs": 279, "steps": 77, "drift_in_energy_as_percent_of_the_kick": 0.3}, {"kick_eV": 20.6, "outcome": "no damage: the crystal healed", "farthest_move_of_the_struck_atom_Å": 1.91, "most_kinetic_energy_of_another_atom_eV": 4.4, "fs": 268, "steps": 76, "drift_in_energy_as_percent_of_the_kick": 0.0}, {"kick_eV": 24.8, "outcome": "no damage: the crystal healed", "farthest_move_of_the_struck_atom_Å": 2.07, "most_kinetic_energy_of_another_atom_eV": 5.3, "fs": 315, "steps": 82, "drift_in_energy_as_percent_of_the_kick": -0.4}, {"kick_eV": 29.7, "outcome": "no damage: the crystal healed", "farthest_move_of_the_struck_atom_Å": 2.56, "most_kinetic_energy_of_another_atom_eV": 6.9, "fs": 563, "steps": 137, "drift_in_energy_as_percent_of_the_kick": -0.4}, {"kick_eV": 32.6, "outcome": "damage (empty sites: 1 Mo; atoms between sites or sharing one: 1 Mo)", "farthest_move_of_the_struck_atom_Å": 3.73, "most_kinetic_energy_of_another_atom_eV": 7.8, "stored_energy_eV": 8.67, "fs": 784, "steps": 197, "drift_in_energy_as_percent_of_the_kick": -0.7}, {"kick_eV": 35.7, "outcome": "damage (empty sites: 1 Mo; atoms between sites or sharing one: 1 Mo)", "farthest_move_of_the_struck_atom_Å": 3.75, "most_kinetic_energy_of_another_atom_eV": 8.6, "stored_energy_eV": 8.67, "fs": 1105, "steps": 254, "drift_in_energy_as_percent_of_the_kick": -0.7}], "course_of_the_weakest_damaging_kick_in_r²SCAN": {"kick_eV": 32.6, "columns": ["fs", "the struck atom's distance from its site, Å", "its kinetic energy, eV", "the cell's potential energy, eV"], "rows": [[6.96, 0.55, 28.66, 3.84], [9.97, 0.77, 25.0, 7.04], [14.95, 1.1, 18.9, 10.61], [20.73, 1.43, 13.26, 12.2], [31.53, 1.87, 5.45, 15.38], [46.99, 2.2, 2.1, 18.12], [69.84, 2.42, 0.96, 23.54], [102.45, 2.62, 0.49, 21.41], [152.5, 3.21, 1.47, 23.55], [226.63, 3.73, 0.37, 21.64], [340.13, 3.15, 0.22, 21.15], [510.38, 3.65, 0.06, 18.15], [767.86, 3.21, 0.12, 15.82]], "highest_potential_energy": {"eV": 24.27, "as_percent_of_the_kick": 74, "fs": 124.4, "the_struck_atom's_distance_from_its_site_Å": 2.81}, "most_kinetic_energy_of_another_atom": {"element": "Mo", "eV": 7.83, "fs": 42.0}, "closest_approaches_Å": {"Mo–Mo": 1.76, "Mo–S": 1.84, "S–S": 1.77}, "error_of_the_PAW_files_for_two_free_atoms_that_close_as_percent_of_the_kick": {"Mo–Mo": -0.9, "Mo–S": -0.1, "S–S": -0.4}}, "what_it_leaves_in_r²SCAN": {"kick_eV": 32.6, "the_struck_atom_ends": "between sites, 3.1 Å from its start", "empty_sites": [{"element": "Mo", "from_the_struck_atom's_site_Å": 0.0}], "atoms_out_of_place": 1, "those_atoms": [{"atom": "the struck Mo (number 0)", "moved_Å": 3.08, "nearest_site": "S", "from_that_site_Å": 1.88, "from_the_nearest_empty_site_or_its_periodic_image_Å": 3.08, "neighbours_Å": [["S", 2.14], ["S", 2.26], ["S", 2.34], ["S", 2.54], ["S", 2.67], ["S", 2.98], ["Mo", 3.13], ["Mo", 3.27]]}], "atoms_that_took_a_like_atom's_site": 0, "stored_energy_eV": 8.67, "stored_as_percent_of_the_kick": 27}, "energies_by_method": {"about": "Single points in VASP, without spin, on the r²SCAN structures from the kick of 32.6 eV, each less the perfect cell's energy in the same method. They show how far the methods agree on the energies behind the threshold, and aren't thresholds themselves.", "potential_energy_of_its_highest_frame": {"r²SCAN": {"eV": 24.27}, "PBEsol": {"eV": 22.88, "percent_over_r²SCAN": -5.7}, "RPBE": {"eV": 23.49, "percent_over_r²SCAN": -3.2}, "HSE06": {"eV": 25.02, "percent_over_r²SCAN": 3.1}, "with_other_settings": {"r²SCAN on four k-points": {"eV": 24.28, "percent_over_r²SCAN": 0.0}}, "the_methods_agree_on_its_sign": true}, "energy_stored_in_the_relaxed_damage": {"r²SCAN": {"eV": 8.67}, "PBEsol": {"eV": 8.39, "percent_over_r²SCAN": -3.2}, "RPBE": {"eV": 8.5, "percent_over_r²SCAN": -1.9}, "HSE06": {"eV": 9.37, "percent_over_r²SCAN": 8.1}, "with_other_settings": {"r²SCAN on four k-points": {"eV": 8.69, "percent_over_r²SCAN": 0.2}}, "the_methods_agree_on_its_sign": true}, "spin": "In r²SCAN, from parallel moments on the atoms around the damage, spin lowers its energy by 0.03 eV (0%), with a net moment of 0.1 μB."}, "projectiles_from_r²SCAN's_threshold_for_any_damage": {"about": "The least energy with which each could hand a free atom of this element 31.1 eV, in one head-on collision. These aren't a real ion's thresholds: it loses energy on its way in and pushes on several atoms at once, but in a compound can hand on more by way of another element's atom.", "ions_eV": {"H": 756.0, "He": 202.0, "B": 85.4, "F": 56.4, "Ar": 37.5, "As": 31.6, "Xe": 31.9}, "electron_keV": 774.0}, "structures": {"about": "Lengths are in Å, positions are Cartesian, and atoms are counted from 0.", "primitive_cell": {"symbols": ["Mo", "Mo", "S", "S", "S", "S"], "cell": [[3.1732, 0.0, 0.0], [-1.5866, 2.7481, 0.0], [0.0, 0.0, 12.4355]], "positions": [[0.0, 1.832, 3.1089], [1.5866, 0.916, 9.3266], [0.0, 1.832, 7.7709], [1.5866, 0.916, 4.6646], [1.5866, 0.916, 1.5531], [0.0, 1.832, 10.8823]]}, "struck_atom_of_the_primitive_cell": 0, "supercell_in_primitive_vectors": [[3, 2, -1], [2, 3, 1], [5, 0, 0]], "struck_atom_of_the_supercell": {"number": 0, "starts_at": [0.0, 1.832, 3.109]}, "supercell_after_the_kick_of_32.6_eV": {"symbols": ["Mo", "Mo", "S", "S", "S", "S", "Mo", "Mo", "S", "S", "S", "S", "Mo", "Mo", "S", "S", "S", "S", "Mo", "Mo", "S", "S", "S", "S", "Mo", "Mo", "S", "S", "S", "S", "Mo", "Mo", "S", "S", "S", "S", "Mo", "Mo", "S", "S", "S", "S", "Mo", "Mo", "S", "S", "S", "S", "Mo", "Mo", "S", "S", "S", "S", "Mo", "Mo", "S", "S", "S", "S", "Mo", "Mo", "S", "S", "S", "S", "Mo", "Mo", "S", "S", "S", "S", "Mo", "Mo", "S", "S", "S", "S", "Mo", "Mo", "S", "S", "S", "S", "Mo", "Mo", "S", "S", "S", "S", "Mo", "Mo", "S", "S", "S", "S", "Mo", "Mo", "S", "S", "S", "S", "Mo", "Mo", "S", "S", "S", "S", "Mo", "Mo", "S", "S", "S", "S", "Mo", "Mo", "S", "S", "S", "S", "Mo", "Mo", "S", "S", "S", "S", "Mo", "Mo", "S", "S", "S", "S", "Mo", "Mo", "S", "S", "S", "S", "Mo", "Mo", "S", "S", "S", "S", "Mo", "Mo", "S", "S", "S", "S"], "cell": [[6.3464, 5.4961, -12.4355], [1.5866, 8.2442, 12.4355], [15.8659, 0.0, 0.0]], "positions": [[-1.51, 2.48, 5.72], [1.58, 0.92, 9.27], [-0.07, 1.9, 7.73], [1.7, 0.85, 4.63], [1.67, 0.83, 1.54], [0.01, 1.83, 10.85], [3.21, 1.72, 3.1], [4.76, 0.92, 9.31], [3.18, 1.85, 7.75], [4.82, 0.86, 4.65], [4.81, 0.87, 1.55], [3.15, 1.82, 10.85], [1.58, 4.57, 3.19], [3.17, 3.67, 9.32], [1.59, 4.6, 7.79], [3.18, 3.59, 4.67], [3.11, 3.61, 1.6], [1.59, 4.59, 10.89], [6.39, 1.8, 3.1], [7.93, 0.92, 9.32], [6.35, 1.84, 7.77], [7.95, 0.88, 4.67], [7.97, 0.89, 1.56], [6.34, 1.83, 10.87], [4.75, 4.54, 3.11], [6.34, 3.67, 9.33], [4.76, 4.59, 7.78], [6.35, 3.63, 4.65], [6.34, 3.64, 1.55], [4.76, 4.58, 10.88], [3.2, 7.32, 3.12], [4.76, 6.42, 9.33], [3.17, 7.34, 7.79], [4.78, 6.38, 4.66], [4.75, 6.36, 1.55], [3.18, 7.34, 10.89], [9.52, 1.82, 3.13], [11.1, 0.92, 9.3], [9.51, 1.85, 7.77], [11.14, 0.89, 4.66], [11.12, 0.92, 1.59], [9.52, 1.82, 10.87], [7.93, 4.56, 3.1], [9.52, 3.67, 9.34], [7.93, 4.59, 7.78], [9.49, 3.65, 4.68], [9.54, 3.63, 1.57], [7.93, 4.58, 10.89], [6.35, 7.29, 3.09], [7.93, 6.42, 9.34], [6.34, 7.33, 7.78], [7.93, 6.39, 4.64], [7.94, 6.38, 1.54], [6.34, 7.34, 10.89], [4.77, 10.05, 3.09], [6.34, 9.17, 9.33], [4.75, 10.08, 7.77], [6.37, 9.13, 4.63], [6.35, 9.12, 1.53], [4.76, 10.09, 10.88], [12.76, 1.77, 3.12], [14.27, 0.91, 9.32], [12.73, 1.87, 7.75], [14.55, 0.86, 4.33], [14.16, 0.84, 1.46], [12.68, 1.83, 10.87], [11.1, 4.56, 3.13], [12.69, 3.69, 9.35], [11.1, 4.6, 7.8], [12.63, 3.83, 4.88], [12.77, 3.64, 1.67], [11.09, 4.59, 10.9], [9.53, 7.3, 3.09], [11.1, 6.43, 9.35], [9.52, 7.33, 7.78], [11.09, 6.42, 4.67], [11.13, 6.37, 1.57], [9.51, 7.35, 10.89], [7.96, 10.04, 3.07], [9.52, 9.17, 9.33], [7.93, 10.08, 7.77], [9.53, 9.13, 4.63], [9.55, 9.12, 1.53], [7.93, 10.1, 10.87], [6.38, 12.72, 3.04], [7.93, 11.92, 9.31], [6.34, 12.83, 7.76], [7.98, 11.86, 4.61], [7.99, 11.87, 1.5], [6.35, 12.83, 10.87], [14.28, 4.65, 3.28], [15.86, 3.7, 9.34], [14.26, 4.61, 7.81], [15.89, 3.97, 5.0], [15.87, 3.51, 1.93], [14.27, 4.6, 10.9], [12.71, 7.32, 3.13], [14.27, 6.44, 9.35], [12.69, 7.35, 7.79], [14.27, 6.51, 4.75], [14.3, 6.36, 1.62], [12.69, 7.35, 10.9], [11.13, 10.04, 3.09], [12.69, 9.18, 9.34], [11.11, 10.08, 7.77], [12.7, 9.16, 4.66], [12.73, 9.12, 1.55], [11.1, 10.1, 10.88], [9.58, 12.77, 3.05], [11.1, 11.92, 9.3], [9.52, 12.82, 7.74], [11.14, 11.87, 4.63], [11.17, 11.85, 1.53], [9.52, 12.85, 10.84], [15.87, 7.33, 3.15], [17.45, 6.43, 9.34], [15.86, 7.34, 7.79], [17.5, 6.45, 4.69], [17.45, 6.37, 1.61], [15.87, 7.35, 10.9], [14.31, 10.05, 3.11], [15.86, 9.17, 9.34], [14.28, 10.08, 7.78], [15.89, 9.17, 4.68], [15.89, 9.13, 1.57], [14.28, 10.1, 10.89], [12.74, 12.78, 3.09], [14.28, 11.92, 9.32], [12.7, 12.83, 7.76], [14.31, 11.88, 4.66], [14.33, 11.87, 1.54], [12.68, 12.84, 10.86], [17.48, 10.06, 3.11], [19.04, 9.17, 9.34], [17.45, 10.08, 7.78], [19.07, 9.15, 4.66], [19.04, 9.13, 1.55], [17.45, 10.09, 10.89], [15.89, 12.8, 3.11], [17.45, 11.91, 9.32], [15.86, 12.83, 7.77], [17.48, 11.88, 4.66], [17.48, 11.89, 1.56], [15.87, 12.83, 10.88], [19.06, 12.8, 3.11], [20.62, 11.92, 9.32], [19.03, 12.82, 7.76], [20.67, 11.87, 4.63], [20.61, 11.87, 1.52], [19.03, 12.84, 10.87]]}}, "run_times": ["r²SCAN+rVV10 relaxation of the crystal's own cell in VASP (6 atoms): 153 s on 16 vCPUs (AMD EPYC).", "r²SCAN relaxation in VASP (150 atoms): 508 s on 32 vCPUs (AMD EPYC).", "a leg of a r²SCAN trajectory in VASP, 17 runs (150 atoms): 260 to 3,718 s each on 32 vCPUs (AMD EPYC, Intel Xeon).", "r²SCAN relaxation after a trajectory, in VASP, 2 runs (150 atoms): 639 to 1,232 s each on 32 vCPUs (AMD EPYC).", "single points in VASP (r²SCAN, PBEsol, RPBE), 3 runs (150 atoms): 285 to 395 s each on 32 vCPUs (AMD EPYC, Intel Xeon).", "single point in VASP (r²SCAN), 4 runs (150 atoms): 599 to 900 s each on 32 vCPUs (AMD EPYC).", "single points in VASP (r²SCAN, HSE06), 3 runs (150 atoms): 2,132 to 2,737 s each on 32 vCPUs (AMD EPYC).", "r²SCAN single point in VASP, with Bader's charges by critic2 (150 atoms): 210 s on 32 vCPUs (AMD EPYC)."]}